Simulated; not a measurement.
{"formula": "Cs2In2(Te4O10)(TeO3)2", "space_group": "P-1", "property": "a calculation that gave no result", "of": "the gap's shift by zero-point motion and by warming, and its slope", "method": {"name": "the gap with temperature, starting from the crystal as relaxed in r²SCAN", "program": "Our DFT code; VASP 6.6.1", "settings": {"functional": "r2SCAN"}, "in_general": "Second-order perturbation theory (Allen, Heine and Cardona, non-adiabatic) shifts the ground state's band edges by PBEsol's or r²SCAN's harmonic phonons, corrected for long polar waves. Thermal expansion comes from a learned potential, which relaxes the crystal itself, and its effect from the ground state's method. Anharmonicity, spin–orbit coupling and excitons are omitted. PBE's zero-point shifts mostly lie within 25% of measured ones (Miglio and others, 2020), and slopes are usually too gentle. A run that names no functional takes r²SCAN where the tool allows that for the crystal, and otherwise PBEsol. In our tests on 15 crystals, r²SCAN's zero-point shifts were 40% over measured ones at the median. PBEsol's shifts are ABINIT's or Quantum ESPRESSO 7.5's, with our own pseudopotentials. r²SCAN's are VASP's, from displaced supercells. Our scripts join the sums and work out α, the expansion, supercells' force constants and, outside ABINIT, the longest waves."}, "notes": ["Its times may leave out other runs that it had begun."], "structure": {"cell": {"a": 5.831, "b": 7.849, "c": 11.349, "alpha": 79.27, "beta": 89.44, "gamma": 70.03}, "sites": [["Cs", "2i", 0.1743, 0.6128, 0.3385], ["In", "1a", 0, 0, 0], ["In", "1f", 0.5, 0, 0.5], ["Te", "2i", 0.0721, 0.8276, 0.6524], ["Te", "2i", 0.2191, 0.5136, 0.9206], ["Te", "2i", 0.4856, 0.0227, 0.1655], ["O", "2i", 0.1108, 0.4708, 0.1016], ["O", "2i", 0.1683, 0.222, 0.4278], ["O", "2i", 0.1724, 0.7611, 0.9194], ["O", "2i", 0.2278, 0.5778, 0.7341], ["O", "2i", 0.2413, 0.127, 0.9025], ["O", "2i", 0.2761, 0.8928, 0.1477], ["O", "2i", 0.2884, 0.8168, 0.5296], ["O", "2i", 0.4076, 0.0775, 0.6733]], "relaxed_in": "r²SCAN", "starting_structure": "a measured one from the Crystallography Open Database"}, "notes_on_the_results": {"notes": ["It was stopped before it finished."]}, "run_times": {"this_calculation": ["Our DFT code, r²SCAN single point (26 atoms, 24 k-points): 5 s on 16 vCPUs (AMD EPYC).", "Our DFT code, r²SCAN DFPT permittivity and Born charges with their ground state (26 atoms, 24 k-points, further k-points of its own for the field's response): 42 s on 16 vCPUs (Intel Xeon)."]}}